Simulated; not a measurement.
{"formula": "LaW9O28", "space_group": "P6mm", "property": "electric field gradients and quadrupole couplings", "method": {"name": "r²SCAN+U (U = 3 eV on W)", "program": "dft", "known_error": "In our tests on 74 crystals, none a known magnet or with a U, 83 quadrupole couplings lay typically 10% from the measured ones, but small ones can be far off, and in four salts with nearly degenerate d orbitals Fe's Mössbauer splittings were mostly 1.6 to 3 times too large."}, "notes": ["The gradients are for atoms at rest. Vzz is the tensor's principal value of largest size. A coupling is the size of eQVzz/h, for the isotope's tabulated quadrupole moment Q (Stone, IAEA, INDC(NDS)-0833, 2021). A site's number counts its element's sites in the structure's order.", "Spin–orbit coupling is left out, which can move the gradients at and beside W. In our tests it moved some heavy elements' by next to nothing, and Bi's in Bi₂Se₃ by over half.", "We haven't compared a gradient at W1 and W2 with measurement, so the known error doesn't cover it.", "The gradients are those of the magnetic state, whose order, uneven filling of the orbitals or slight distortion can give a site a gradient or an asymmetry that the structure's symmetry forbids. Where it makes a site's atoms differ, the largest is given. An NQR line leaves out the hyperfine field of that order, which would split it.", "The remaining notes are on the crystal's structure and ground state.", "r²SCAN+U can choose the wrong magnetic order, or give one to a crystal that really has none."], "caution": "The crystal's structure or ground state is in some doubt; see the notes after the results.", "structure": {"cell": {"a": 12.62, "c": 4.088}, "sites": [["La", "1a", 0, 0, 0.0853], ["W", "3c", 0.5, 0, 0.1058], ["W", "6e", 0.1688, 0.8312, -0.0598], ["O", "1a", 0, 0, 0.5837], ["O", "3c", 0.5, 0, 0.5288], ["O", "6d", 0.2078, 0, 0.0155], ["O", "6e", 0.1678, 0.8322, 0.5161], ["O", "12f", 0.1187, 0.4515, 0.0208]], "relaxed_in": "r²SCAN+U (U = 3 eV on W)", "starting_structure": "a calculated one from the Materials Project"}, "values": {"sites": {"La": {"Vzz_1e21_V_per_m2": -19.5, "asymmetry": 0.0, "Vzz_axis": "along c (towards a neighbouring O)", "isotope": "139La", "quadrupole_coupling_size_MHz": 97.3, "highest_NQR_line_MHz": 20.9}, "W1": {"Vzz_1e21_V_per_m2": 35.2, "asymmetry": 0.54}, "W2": {"Vzz_1e21_V_per_m2": 31.5, "asymmetry": 0.34}, "O1": {"Vzz_1e21_V_per_m2": 4.09, "asymmetry": 0.0, "isotope": "17O", "quadrupole_coupling_size_MHz": 2.53, "highest_NQR_line_MHz": 0.759}, "O2": {"Vzz_1e21_V_per_m2": 1.48, "asymmetry": 0.27, "isotope": "17O", "quadrupole_coupling_size_MHz": 0.917, "highest_NQR_line_MHz": 0.271}, "O3": {"Vzz_1e21_V_per_m2": 5.81, "asymmetry": 0.3, "isotope": "17O", "quadrupole_coupling_size_MHz": 3.6, "highest_NQR_line_MHz": 1.06}, "O4": {"Vzz_1e21_V_per_m2": 1.9, "asymmetry": 0.03, "isotope": "17O", "quadrupole_coupling_size_MHz": 1.18, "highest_NQR_line_MHz": 0.353}, "O5": {"Vzz_1e21_V_per_m2": 4.81, "asymmetry": 0.6, "isotope": "17O", "quadrupole_coupling_size_MHz": 2.98, "highest_NQR_line_MHz": 0.841}}}, "ground_state": {"method": "r²SCAN+U", "program": "dft", "energy_above_hull_meV_per_atom": 62, "magnetic_order": "ferromagnetic", "kind_of_order_is_decided_in_this_method": false}, "notes_on_the_results": {"notes": ["At W1, W2, O1, O2, O3, O4 and O5, a coarser mesh of k-points may change the gradient by up to a quarter, or by 0.04 × 10²¹ V/m² where it is small.", "The remaining notes are on the crystal's structure and ground state.", "The magnetic order is undecided, since a rougher run with opposed spins, which are slight within the atomic spheres, ended near or below parallel spins and wasn't followed up.", "The electrons with a U may settle in several states, and this is the lowest that a search found in this cell.", "The crystal comes out as a metal with its U, which suits insulators: a U favours moments, and an order of charges or orbitals that would open a gap can be missed."]}, "run_times": {"this_property": ["r²SCAN+U single point with electric field gradients, 2 runs (38 atoms, spin-polarised): 2.0 min (160 k-points) and 3.2 min (208 k-points) on 16 vCPUs (Intel Xeon)."]}}